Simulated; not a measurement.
{"formula": "BaAgBi", "space_group": "P6_3/mmc", "property": "phonon-limited electrical resistivity", "method": {"name": "An attempt at harmonic phonons and their coupling to the electrons by linear response in r²SCAN, without spin–orbit coupling, and then at the Boltzmann equation, whose result our own script scales to the converged plasma energy", "program": "dft"}, "notes": ["Spin–orbit coupling is left out, which may matter with Bi.", "The second relaxation and the linear response have no dispersion forces."], "caution": "Some of these results are doubtful; see the notes after them.", "values": {"resistivity_300K_microohm_cm": null}, "structure": {"cell": {"a": 4.956, "c": 9.218}, "sites": [["Ba", "2a", 0, 0, 0], ["Ag", "2c", "1/3", "2/3", 0.25], ["Bi", "2d", "1/3", "2/3", 0.75]], "relaxed_in": "r²SCAN+rVV10", "starting_structure": "a measured one from the Crystallography Open Database"}, "ground_state": {"method": "r²SCAN+rVV10", "program": "dft", "energy_above_hull_meV_per_atom": 0, "magnetic_order": "none"}, "notes_on_the_results": {"notes": ["No value is given. It is a semimetal or a poor metal, with a plasma energy of 0.2 eV in r²SCAN, whose few carriers depend too much on the functional and the mesh.", "Along one direction its plasma energy is only 0.052 eV, so it hardly conducts that way, and the Boltzmann equation is unsure there. Its Fermi surface has features that are too fine for the mesh. The run's numbers follow all the same. They may be far off.", "The DFT code relaxed the crystal again in r²SCAN, where its volume is 2.5% larger. Linear response gave its harmonic phonons and their coupling to the electrons, on a mesh that stands for a supercell 15 Å wide. The electrons' smearing of 0.4 eV, with which the phonons were calculated, can hide a weak charge-density wave. For the sums over the Fermi surface, the phonons and their coupling were interpolated onto a much denser mesh.", "By the Boltzmann equation, phonons give a perfect crystal 20.5 μΩ cm at 300 K, as the inverse of its mean conductivity. It is 13.9 in the plane of a and b, and 315 along c.", "Carriers, in r²SCAN: a plasma energy of 0.17 eV, 0.00 states per eV per atom at the Fermi level, and a root mean square speed of 0.45 × 10⁶ m/s. The plasma energy is a root mean square over directions. It is 0.204 in the plane of a and b, and 0.0523 along c.", "Scattering: λ = 0.00, and λ_tr = 0.00 with each collision counted by how much it turns the current. Half of λ_tr comes from phonons under 11.2 meV. The lifetime, by Drude's formula, is 8318 fs.", "In μΩ cm, the resistivity is 1207 λ_tr over the square of the plasma energy in eV, times 0.98 for how fully 300 K excites the phonons, and times 0.25 for the rest: the current favours the states that scatter least, and the bands change within kT of the Fermi level. With only the temperature and the phonons' excitation changed, as in Ziman's formula, it rises by 0.346% per K at 300 K, and falls to 4.12 μΩ cm at 77 K, where that formula errs high. Half of the resistivity at 77 K comes from phonons under 10.8 meV.", "The mean free path, weighted by the current, is 2881 nm. A square wire 8 nm wide along a, the best of three directions at right angles, would have 1674 μΩ cm, if its walls scatter every electron diffusely. Wires in other directions may differ: in our two tests on cubic metals, they gave up to 7% more in NiAl, and about twice as much in ReO₃.", "By Drude's formula, the resistivity is scaled from the plasma energy on the Fermi surface's mesh to the converged one. The mean free path isn't scaled, and its change with the mesh isn't given. With an eighth of the points on the mesh for the Fermi surface, the resistivity comes out 33% lower, and changes by up to 43% along single directions, and the wire's differs by 3%. The density of states on the mesh for the Fermi surface is 28% above the converged one, so λ is probably about as much too high. The figure that is given for the states at the Fermi level is the converged one, and not the mesh's. The phonons' own mesh wasn't refined. At q = (0.5, 0, 0) and q = (0.5, 0, 0.5) in the reciprocal axes of the cell that is given, where a distortion would double the primitive cell, the phonons are merely interpolated, so an instability there could be missed.", "The remaining notes are on the crystal's structure and ground state.", "The ground state's bands, in r²SCAN+rVV10, touch or overlap only slightly, and that functional can close a real gap."], "on_the_method": {"known_error": "In our tests it gave 0.35 to 1.6 times the measured resistivities of 37 compounds, and typically 0.85 times. Those runs had passed the checks that this one failed."}}, "run_times": {"this_property": ["r²SCAN single point, 2 runs (6 atoms): 5 s (75 k-points) and 14 s (600 k-points) on 4 vCPUs (Intel Xeon).", "r²SCAN relaxation (6 atoms, 256 k-points, 4 steps): 13 s on 4 vCPUs (Intel Xeon).", "r²SCAN DFPT electron–phonon coupling with its ground state, Boltzmann resistivity and Eliashberg equations (6 atoms, 144 k-points, 18-point q-mesh, 3,888-point fine k- and q-mesh): 37 min on 60 vCPUs (Intel Xeon).", "Together these used 37 vCPU-hours."]}}